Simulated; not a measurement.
{"formula": "In2O3", "space_group": "Ia-3", "property": "the thermal expansion, the Grüneisen parameter, and the volume and bulk modulus when warm", "method": {"name": "quasi-harmonic phonons, starting from the crystal as relaxed in r²SCAN", "program": "The DFT code; the learned potential PET-OMAD; the learned potential PET-MAD; the learned potential PET-OMat", "settings": {"functional": "PBEsol", "axes": false}, "run_in": "PBEsol", "by_quantity": ["bulk modulus: PBEsol, Reuss's bound at 300 K, on the crystal relaxed again in that", "Grüneisen parameter, linear thermal expansion: PBEsol, quasi-harmonic to first order, at 300 K, on the crystal relaxed again in that", "heat capacity: PBEsol, quasi-harmonic to first order, at constant pressure, with the electrons' part, if any, at 300 K, on the crystal relaxed again in that", "mean linear thermal expansion: PBEsol, quasi-harmonic to first order, on the crystal relaxed again in that"], "in_general": "Phonons at a few wavevectors are calculated with the crystal pulled and pushed, after relaxing it in the chosen functional. Grüneisen's relation gives the expansion, at the volume of 0 K. Further anharmonicity and magnetic disorder are left out. For 50 simple crystals at 300 K, PBEsol and r²SCAN were typically 5–10% off measurement, and one time in ten a quarter off (Adachi, 2009; Corruccini and Gniewek, 1961; others). The DFT code gives the forces and stresses. Our own scripts take the compliance and the phonons by finite differences, and sum over the modes. Learned potentials, on structures that they relaxed, usually guide the choice of wavevectors and swelling.", "caveats": ["Learned potentials only chose its wavevectors and screened its stability.", "This first-order formula was chosen here over the full quasi-harmonic one because it matched measured expansions better, and this crystal may have been among those compared."]}, "caution": "Some of these results are doubtful; see the notes after them.", "values": {"mean_linear_thermal_expansion_at_300_K_by_PBEsol_in_10⁻⁶/K": 7.0, "mean_linear_thermal_expansion_from_300_to_1000_K_by_PBEsol_in_10⁻⁶/K": 8.3, "mean_Grüneisen_parameter_at_300_K_by_PBEsol": 1.29, "thermal_pressure_coefficient_at_300_K_by_PBEsol_in_MPa/K": 3.27, "Reuss_bulk_modulus_at_300_K_by_PBEsol_in_GPa": "153.1 (and 159.7 at 0 K without vibrations)", "heat_capacity_at_constant_pressure_at_300_K_by_PBEsol_in_J/(K·mol_of_atoms)": 20.4, "volume_at_300_K_with_vibrations_by_PBEsol_in_Å³_per_atom": "13.25 (and 13.11 without them)", "mean_linear_thermal_expansion_at_300_K_in_the_full_quasi-harmonic_approximation_by_PBEsol_in_10⁻⁶/K": 7.2, "share_of_the_positive_part_of_the_expansion_at_300_K_that_modes_with_a_negative_Grüneisen_parameter_cancel_by_PBEsol_in_%": 1}, "structure": {"cell": {"a": 10.158}, "sites": [["In", "8a", 0, 0, 0], ["In", "24d", 0.2839, 0, 0.25], ["O", "48e", 0.0954, 0.1401, 0.6321]], "relaxed_in": "r²SCAN", "starting_structure": "a measured one from the Crystallography Open Database"}, "notes_on_the_results": {"notes": ["Thermal expansion, quasi-harmonic to first order, in the DFT code with PBEsol, after relaxing the crystal again in that method, to 13.11 Å³ per atom. The phonons are frozen waves at one special wavevector, in a supercell of 80 atoms, with the crystal pulled and pushed by up to 0.8%. The wavevectors were chosen by the learned potentials PET-OMAD and PET-MAD, which give 7.1 and 6.9 × 10⁻⁶/K for the mean coefficient, on structures that the potentials relaxed and DFT didn't. In our tests on smaller cells such a set typically missed a denser one's mean coefficient by 1%, and one time in ten by 4%.", "At 300 K the mean linear coefficient is 7.0 × 10⁻⁶/K. The mean coefficient is 2.3 at 100 K, 5.4 at 200 K, 7.8 at 400 K, 8.2 at 500 K, 8.6 at 700 K, 8.8 at 1000 K and 8.9 at 1300 K, and averages 8.3 from 300 to 1000 K. The modes and the stiffness are kept as at 0 K, so a real crystal's coefficient usually rises further when hot.", "At 300 K the coefficient is the mean Grüneisen parameter, 1.29, times the heat capacity, 2.54 J/(K cm³), over three times the bulk modulus, 155.3 GPa by Reuss's bound, all at the volume that zero-point motion gives at 0 K. The first two multiply to the thermal pressure coefficient, by which the pressure rises at fixed volume: 3.27 MPa/K. The full quasi-harmonic approximation, which lets the crystal soften as it swells and here, as a simplification, takes each frequency as a straight line in the strain, gives 7.2 × 10⁻⁶/K, and in insulators tends to overshoot.", "The lowest third of the modes, at 133 cm⁻¹ on average and with 92% of their kinetic energy on In, have a Grüneisen parameter of 0.83, and add 1.8 × 10⁻⁶/K to the mean coefficient. For the middle third (76% on O, and so perhaps on both sides of a gap in the spectrum) those are 1.63 and 3.0, and for the highest (496 cm⁻¹, 96% on O) 1.53 and 2.2. In our test, a finer set of wavevectors typically moved such a parameter by under 0.1, but by up to 0.4, and a frequency by up to 6%. Modes with a negative Grüneisen parameter cancel 1% of what the rest adds.", "Zero-point motion changes the static crystal's volume by +0.68%, and warming to 300 K by a further +0.33%, which makes 13.25 Å³ per atom. That takes the bulk modulus from the static crystal's 159.7 GPa to 153.1. The heat capacity at 300 K is 20.2 J/(K·mol of atoms) at constant volume, and 20.4 at constant pressure.", "The calculated modes' frequencies follow, in cm⁻¹ at the volume of 0 K, with each one's Grüneisen parameter under an even pressure in brackets. At H: 2 × 83 (−0.11), 3 × 84 (0.24), 85 (1.26), 2 × 92 (1.04), 3 × 96 (−0.41), 3 × 96 (0.87), 102 (0.53), 3 × 113 (0.65), 2 × 118 (0.79), 137 (0.99), 3 × 147 (1.07), 3 × 150 (1.25), 158 (1.43), 3 × 167 (1.42), 3 × 172 (1.26), 3 × 196 (1.19), 3 × 199 (1.12), 2 × 217 (1.23), 2 × 220 (1.45), 3 × 238 (1.72), 243 (1.34), 3 × 293 (1.70), 3 × 296 (1.40), 308 (0.83), 3 × 309 (1.61), 2 × 311 (1.34), 3 × 339 (2.13), 3 × 339 (1.73), 2 × 341 (1.90), 345 (1.53), 2 × 364 (1.42), 2 × 365 (1.84), 3 × 371 (1.73), 3 × 373 (1.94), 3 × 381 (1.49), 3 × 389 (1.42), 3 × 414 (1.49), 421 (2.23), 432 (1.79), 3 × 456 (1.14), 2 × 462 (1.86), 484 (1.31), 3 × 485 (1.15), 3 × 522 (1.60), 3 × 524 (1.65), 2 × 525 (1.76), 3 × 552 (1.67), 3 × 557 (1.52), 577 (1.56), 3 × 577 (1.62), 3 × 594 (1.55).", "In DFT the crystal is stable at the wavevectors that were calculated, near the volume that zero-point motion gives it, and hasn't been tested elsewhere. It is stable throughout the zone in the learned potentials PET-OMAD, PET-MAD and PET-OMat, on structures that the potentials relaxed and DFT didn't. Left out are defects, melting and other changes of phase, and any anharmonicity beyond the modes' shift with strain."], "on_the_method": {"caveats": ["The wavevectors were chosen by the learned potentials PET-OMAD and PET-MAD, which give 7.1 and 6.9 × 10⁻⁶/K for the mean coefficient, on structures that the potentials relaxed and DFT didn't. In our tests on smaller cells such a set typically missed a denser one's mean coefficient by 1%, and one time in ten by 4%.", "For the middle third (76% on O, and so perhaps on both sides of a gap in the spectrum) those are 1.63 and 3.0, and for the highest (496 cm⁻¹, 96% on O) 1.53 and 2.2. In our test, a finer set of wavevectors typically moved such a parameter by under 0.1, but by up to 0.4, and a frequency by up to 6%."]}}, "run_times": {"this_calculation": ["PBEsol single point, 16 runs (40 atoms): from 5 s (3×3×3 k-mesh) to 12 s (5×5×5 k-mesh) on 4 vCPUs (AMD EPYC), summing to 2.5 min.", "PBEsol single point, 12 runs (80 atoms, 3×3×3 k-mesh): 43 to 98 s each on 16 vCPUs, summing to 13 min.", "PBEsol relaxation (40 atoms, 3×3×3 k-mesh, 4 steps): 9 s on 16 vCPUs (AMD EPYC).", "The learned potential PET-OMAD, relaxation, and quasi-harmonic phonons in supercells (40-atom unit cell): 1.8 min on 16 vCPUs (AMD EPYC).", "The learned potential PET-MAD, relaxation, and quasi-harmonic phonons in supercells (40-atom unit cell): 2.6 min on 16 vCPUs (AMD EPYC).", "The learned potential PET-OMat, relaxation, and quasi-harmonic phonons in supercells (40-atom unit cell): 2.0 min on 16 vCPUs (Intel Xeon).", "Together these used 5.3 vCPU-hours."]}}